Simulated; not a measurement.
{"material": "amorphous GeO₂", "defect": "Al in place of Ge", "method": "These results are calculated by density functional theory, in the hybrid HSE06 unless a key names another functional. The film is modelled by 6 periodic cells, with no surface, which were chosen from 11 for a low energy and a wide gap. First the learned potential PET-MAD-S 1.6 quenched them from the melt at about 60 K/ps, with springs to keep hot anions from pairing. r²SCAN then aged each by keeping whichever of over 100 local disturbances lowered it, and r²SCAN+rVV10 relaxed it to zero stress. Plain r²SCAN then relaxed its atoms once more. Each site is a random Ge atom of a cell. The film only relaxes about the defect, and isn't melted or annealed with it, so an impurity that was there during growth may be bonded otherwise. Our plane-wave PAW DFT code relaxed each charge at fixed volume and spin, first in r²SCAN (500 eV) from distorted starts and from the neighbouring charges' structures, and then in HSE06 (450 eV) from the best of those, at the k-point (¼, ¼, ¼), with Γ too for the band edges. Spin–orbit coupling and zero-point motion are left out. Charged cells have Kumagai and Oba's correction, and vertical levels that of Gake et al., both in our own code, with the film's dielectric constants from perturbation theory in r²SCAN, at Γ in one to three of its cells.", "known_error": "In our tests, mostly on vacancies, H and main-group guests in oxides and nitrides, a site's thermodynamic level in HSE06 moved by 0.05 eV in VASP at the same structures (root mean square), by 0.2 in a cell four times as large, and by 0.2 with 60% more starts, which moved a mean of six sites by 0.1. Most hardly moved, and a few by 1 eV or more. Those starts moved HSE06's vertical levels by 0.4 eV, and formation energies in both HSE06 and r²SCAN by 0.2, apart from two sites in Si₃N₄. Where we compared them, HSE06's gaps of such cells lay from about 1.5 eV under measured ones (SiO₂ and AlN) to about 1 over (Nb₂O₅), so whether a level near an edge is in a real film's gap isn't settled.", "check_against_measurements": "In HSE06, eleven vertical levels in amorphous oxides were 0.9 eV from measured absorption, photoemission and detrapping energies (root mean square), which misses our bar of 0.6, though an absorption also has the attraction that these leave out. The error in a change was 1.2 eV, against 2.1 for predicting none. HSE06's thermodynamic levels in two silicate glasses failed against redox potentials in melts: under 80% of pairs were in order, and changes were worse than predicting none. A melt compensates each charge and these cells don't, and the errors follow the defect's charge, by about 1 eV for each unit.", "definitions": "A level is the Fermi level at which two relaxed charges are equal in energy, whatever barrier lies between them. A vertical level keeps the atoms of its first charge, and has no attraction between electron and hole. Each method's edges are its own highest filled and lowest empty levels of the same cell with nothing added. They can be tail states, and they and the film's own traps can lie on the miscoordinated atoms that a fast quench leaves. U is the level at which a charge gains an electron less that at which it loses one. It is given only at sites where every carrier is on or beside the defect, and the spin on the Al changes in both steps with no bond between anions made or broken, so its mean needn't be the difference of the mean levels. A carrier counts as spread if under about half of it lies in a sphere of 15 atoms' volume. So small a cell can't hold a shallow, hydrogen-like state. A state with no unpaired electron is spin-restricted. Each method has its own state of each charge, which is the lowest that it found, except that one with a spread carrier has to be 0.7 eV lower to count, and one with a carrier trapped elsewhere 0.5 eV. Charges that weren't tried can be lower, as the film itself can trap further carriers. A bond is any contact within 0.45 Å of the covalent radii's sum that no third atom bridges at over 80°. Formation energies have the Fermi level at the method's own valence edge, and exchange atoms with fcc Al and Ge. They leave out what the glass itself gained, where undoing the defect shows a gain. If the Al held all the change, its formal valence would be the charge plus 4. An atom's spin or share is that in its Voronoi cell.", "charges_tried": ["0", "−1"], "site": "1 of 6", "place_angstrom": [5.54, 9.24, 9.69], "bonds_of_the_Ge_that_was_there_in_r2scan": "O at 1.74, O at 1.74, O at 1.75, O at 1.75 Å", "the_host_cells_atoms_by_number_of_bonds_in_r2scan": {"Ge": {"4": 36}, "O": {"2": 72}}, "structure_before_relaxing_made_from_the_r2scan_host": {"lattice_angstrom": [[11.444, -0.068, -0.373], [-0.068, 12.42, 0.459], [-0.373, 0.459, 12.699]], "positions_angstrom": {"Ge1": [3.76, 1.46, 8.54], "Ge2": [0.64, 10.19, 10.14], "Ge3": [9.76, 11.11, 5.65], "Ge4": [7.08, 12.01, 9.67], "Ge5": [5.91, 4.74, 8.58], "Ge6": [6.96, 0.12, 1.42], "Ge7": [3.32, 8.8, 7.38], "Ge8": [0.88, 7.41, 3.14], "Ge9": [10.49, 8.45, 7.55], "Ge10": [5.76, 1.45, 11.22], "Ge11": [6.03, 5.96, 5.7], "Ge12": [4.54, 4.21, 11.34], "Ge13": [0.27, 11.69, 3.42], "Ge14": [8.16, 3.76, 5.12], "Ge15": [1.44, 3.83, 12.11], "Ge16": [4.86, 7.42, 12.42], "Ge17": [2.68, 9.98, 2.54], "Ge18": [11.09, 4.19, 6.23], "Ge19": [-0.17, 1.21, 6.78], "Ge20": [9.24, 10.26, 10.93], "Ge21": [9.39, 7.96, 2.38], "Ge22": [6.57, 2.08, 7.36], "Ge23": [7.41, 10.18, 3.67], "Ge24": [11.04, 1.77, 0.88], "Ge25": [1.26, 6.89, 6.11], "Ge26": [7.54, 7.35, 8.1], "Ge27": [8.21, 2.91, 2.11], "Ge28": [0.89, 6.27, 0.23], "Ge29": [9.81, 11.58, 0.73], "Ge30": [2.2, 9.34, 12.5], "Ge31": [4.9, 8.51, 4.62], "Ge32": [7.41, 5.89, 1.35], "Ge33": [0.74, 2.91, 9.08], "Ge34": [9.13, 7.42, 12.09], "Ge35": [1.94, 11.64, 7.79], "O36": [2.0, 11.35, 3.38], "O37": [0.73, 11.54, 9.04], "O38": [10.75, 7.72, 3.42], "O39": [8.85, 8.56, 10.79], "O40": [8.56, 11.0, 12.35], "O41": [9.99, 7.98, 0.74], "O42": [-0.13, 2.69, 5.87], "O43": [2.2, 10.05, 10.9], "O44": [10.34, 1.03, 12.32], "O45": [4.0, 8.82, 8.98], "O46": [7.2, 0.84, 10.44], "O47": [-0.19, 7.68, 6.62], "O48": [9.27, 7.39, 8.2], "O49": [3.12, 3.36, 11.92], "O50": [4.82, 2.18, 7.36], "O51": [8.93, 3.19, 3.67], "O52": [0.53, 3.16, 10.78], "O53": [8.59, 9.48, 2.59], "O54": [8.43, 6.52, 2.62], "O55": [9.79, 12.65, 6.44], "O56": [5.65, 8.4, 11.22], "O57": [6.99, 0.42, 7.7], "O58": [0.75, 5.27, 5.72], "O59": [0.22, 4.37, 8.26], "O60": [11.0, 10.74, 1.7], "O61": [6.97, 1.68, 2.2], "O62": [11.59, 8.7, 8.89], "O63": [5.23, 5.09, 7.0], "O64": [6.9, 4.88, 4.66], "O65": [10.4, 6.26, 11.86], "O66": [4.81, 5.71, 12.12], "O67": [1.22, 12.79, 6.71], "O68": [9.61, 2.77, 1.06], "O69": [6.83, 8.86, 8.59], "O70": [6.88, 6.09, 9.13], "O71": [2.57, 7.23, 7.22], "O72": [4.83, 6.77, 4.71], "O73": [4.55, 9.16, 6.2], "O74": [8.69, -0.15, 1.33], "O75": [0.0, 0.98, 2.76], "O76": [1.9, 7.39, 4.55], "O77": [6.58, 8.83, 4.34], "O78": [4.05, 9.3, 3.34], "O79": [2.1, 10.03, 7.13], "O80": [0.99, 2.8, 0.84], "O81": [7.37, 2.39, 5.86], "O82": [7.71, 6.5, 12.42], "O83": [2.35, 2.47, 8.58], "O84": [0.73, 8.37, 12.38], "O85": [6.99, 3.35, 8.51], "O86": [9.37, 4.56, 6.12], "O87": [4.39, 1.25, 10.16], "O88": [9.79, 9.9, 6.9], "O89": [6.29, 11.24, 2.87], "O90": [8.56, 11.1, 9.56], "O91": [7.15, 7.08, 6.42], "O92": [11.1, 10.93, 4.53], "O93": [5.89, 3.14, 11.66], "O94": [1.48, 8.75, 2.23], "O95": [4.52, 4.48, 9.6], "O96": [3.01, 10.24, 0.84], "O97": [10.94, 10.61, 10.99], "O98": [3.29, 8.02, 12.79], "O99": [8.21, 11.12, 4.89], "O100": [0.92, 6.08, 1.99], "O101": [5.96, 0.07, 0.0], "O102": [3.44, 12.25, 8.41], "O103": [5.73, 10.94, 10.03], "O104": [7.15, 4.21, 1.62], "O105": [1.58, 5.57, 12.19], "O106": [-0.32, 1.65, 8.48], "O107": [6.05, 6.98, 1.27], "Al108": [5.54, 9.24, 9.69]}}, "gap_in_hse06_ev": 5.41, "gap_in_r2scan_ev": 4.13, "levels": [{"charges": "0/−1", "above_valence_edge_in_hse06_ev": 1.63, "below_conduction_edge_in_hse06_ev": 3.77, "above_valence_edge_in_r2scan_ev": 0.91, "notes_on_hse06": ["Here the spin changes on the atoms beside the Al, and hardly on the Al itself."]}], "vertical_levels": [{"from_charge": "0", "to_charge": "−1", "above_valence_edge_in_hse06_ev": 3.26, "below_conduction_edge_in_hse06_ev": 2.15}, {"from_charge": "−1", "to_charge": "0", "above_valence_edge_in_hse06_ev": 0.57, "below_conduction_edge_in_hse06_ev": 4.83}], "states_in_hse06": [{"charge": "0", "unpaired_electrons": 1, "carriers": "on or beside the defect", "lowest_of_the_charges_tried_at_fermi_levels": "below 1.63 eV", "formation_energy_in_r2scan_ev": -1.31, "bonds_of_the_added_Al": "O at 1.70, O at 1.71, O at 1.74, O at 1.83 Å", "atoms_with_most_spin": [{"atom": "O69", "spin": 0.69, "from_the_added_atom_angstrom": 1.8, "bonds": "Ge at 1.80, Al at 1.83 Å"}, {"atom": "O45", "spin": 0.28, "from_the_added_atom_angstrom": 1.7, "bonds": "Ge at 1.73, Al at 1.74 Å"}], "unpaired_electrons_tried_in_either_method": [1], "starts": {"HSE06": 3, "r²SCAN": 9}, "largest_force_ev_per_angstrom": 0.029, "relaxed_positions_of_atoms_that_moved_over_0.15_angstrom": {"Ge16": [4.75, 7.41, 12.53], "Ge31": [4.86, 8.5, 4.46], "O43": [2.22, 9.83, 10.82], "O45": [4.35, 8.75, 8.7], "O56": [5.38, 8.45, 11.34], "O73": [4.38, 9.28, 5.93], "O78": [4.05, 9.2, 3.11], "O91": [6.98, 7.21, 6.45], "O96": [2.89, 10.21, 0.73], "O98": [3.15, 7.92, 12.96], "O107": [5.95, 6.92, 1.37], "Al108": [5.46, 9.35, 9.9]}}, {"charge": "−1", "unpaired_electrons": 0, "lowest_of_the_charges_tried_at_fermi_levels": "above 1.63 eV", "formation_energy_in_r2scan_ev": -0.4, "correction_included_in_hse06_ev": 0.36, "bonds_of_the_added_Al": "O at 1.74, O at 1.74, O at 1.74, O at 1.75 Å", "unpaired_electrons_tried_in_either_method": [0], "starts": {"HSE06": 1, "r²SCAN": 7}, "largest_force_ev_per_angstrom": 0.012}]}